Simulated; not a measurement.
{"formula": "K3AgF6", "space_group": "P2_1/c", "property": "orbital make-up of the electronic states", "method": {"name": "r²SCAN, with Löwdin's projections of the states", "program": "our DFT code", "known_error": "In our tests on 61 crystals, our DFT code and VASP agreed within 0.05 eV on a centre and 1 point on a share nine times in ten, but another choice of orbitals often changes a share by 10 to 60% of itself, and typically moves a centre by 0.1 eV, or by 0.3 for an early metal's d and 0.7 for a metal's p."}, "notes": ["Our DFT code projects the states on free atoms' orbitals, made orthogonal by Löwdin's method, and our own script averages over energy, so counts and shares are approximate.", "A shell's centre is the mean energy of the middle 80% of its filled states, over all its element's atoms, and its marks are the means around their 10% and 90% points. Its count includes its share of the bonds, so a formally empty shell has one too.", "What a shell has below the lowest energy that is counted, as in the 2s bands of N, O and F, is left out, so its count can be short.", "Energies are from the valence-band top, and states are counted down to −12 eV, or −17 for K 3p. A shell may have gaps between its marks, so its centre is a mean and needn't be a level. Weight in a distant band can pull a mark far out, and the centre too.", "The shares of the highest filled and the lowest empty state are means over any states that are degenerate with them. Those within 0.3 eV can differ, since a flatter band nearby can outweigh that state.", "The rest of the states lies in shells that aren't named, such as most elements' outer s, or in no orbital, as between the atoms. Most metals' empty p shells aren't projected on, so their neighbours' counts and shares take in part of that weight.", "The remaining notes are on the crystal's structure and ground state.", "r²SCAN can choose the wrong magnetic order, or give one to a crystal that really has none."], "caution": "The crystal's structure or ground state is in some doubt; see the notes after the results.", "structure": {"cell": {"a": 6.149, "b": 6.458, "c": 10.684, "beta": 124.81}, "sites": [["K", "2a", 0, 0, 0], ["K", "4e", 0.2281, 0.0594, 0.7474], ["Ag", "2d", 0.5, 0, 0.5], ["F", "4e", 0.1785, 0.1773, 0.4514], ["F", "4e", 0.2645, 0.7347, 0.4334], ["F", "4e", 0.3879, 0.0495, 0.2786]], "relaxed_in": "r²SCAN", "starting_structure": "a calculated one from the Alexandria database"}, "values": {"filled_shells": {"K 3p": {"electrons_per_atom": 6.0, "centre_eV": -10.57, "lower_mark_eV": -10.7, "upper_mark_eV": -10.4}, "Ag 4d": {"electrons_per_atom": 8.9, "centre_eV": -3.5, "lower_mark_eV": -5.2, "upper_mark_eV": -0.7}, "F 2p": {"electrons_per_atom": 5.7, "centre_eV": -2.13, "lower_mark_eV": -4.0, "upper_mark_eV": -1.2}}, "shares_within_0.3_eV_of_the_valence_band_top_percent": {"F 2p": 61, "Ag 4d": 37, "the rest": 2}, "shares_within_0.3_eV_of_the_conduction_band_bottom_percent": {"F 2p": 49, "Ag 4d": 48, "the rest": 3}, "shares_of_the_highest_filled_state_percent": {"F 2p": 61, "Ag 4d": 36, "the rest": 2}, "shares_of_the_lowest_empty_state_percent": {"Ag 4d": 48, "F 2p": 48, "the rest": 4}, "other_spins_edge_below_the_valence_band_top_eV": 0.98, "other_spins_edge_above_the_conduction_band_bottom_eV": 4.44, "top_and_bottom_have_opposite_spins": true}, "ground_state": {"method": "r²SCAN", "program": "our DFT code", "energy_above_hull_meV_per_atom": 0, "magnetic_order": "ferromagnetic", "kind_of_order_is_decided_in_this_method": false}, "notes_on_the_results": {"notes": ["The highest energy at which K 3p holds most of the states is −10.36 eV, and the next band begins 4.70 eV above that.", "The remaining notes are on the crystal's structure and ground state.", "The magnetic order is undecided, since the lowest states are too close to rank with confidence.", "The gap depends on the order: in r²SCAN and on the same k-points, another state, with opposed spins and no net moment, has a gap that is 0.11 eV wider.", "Without a U, the gap in r²SCAN of a compound with moments on an open d shell can be several times too narrow."]}, "run_times": {"this_property": ["Our DFT code, r²SCAN single point with density of states (20 atoms, 48 k-points, 567-point k-mesh for the density of states, spin-polarised): 58 s on 16 vCPUs (AMD EPYC)."]}}